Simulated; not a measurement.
{"formula": "SnP3", "space_group": "R-3m", "property": "Bader charges", "method": {"name": "r²SCAN, with Bader's analysis of the density", "program": "our DFT code", "known_error": "In our tests on over 100 crystals, our DFT code's and VASP's mean charges of an element differed by 0.01 e in the median, and by about 0.3 e at most, in perchlorates, where our DFT code's match a calculation with all the electrons."}, "notes": ["A Bader charge is not an oxidation state: in a salt it's usually smaller, and in an alloy it also counts how the atoms share the space.", "Our own script averages the atoms' charges, and gives any maximum of the density on a bond between two like atoms of a non-metal or metalloid to those atoms.", "Electrons between the atoms, as in an electride, count as an atom's unless the density has a maximum there.", "The values leave out spin–orbit coupling."], "structure": {"cell": {"a": 7.401, "c": 10.768}, "sites": [["Sn", "6c", 0, 0, 0.2456], ["P", "18h", 0.1532, 0.8468, 0.5481]], "relaxed_in": "r²SCAN", "starting_structure": "a measured one from the Crystallography Open Database"}, "values": {"mean_charges_e": {"Sn": 0.89, "P": -0.3}, "mean_basin_volumes_Å3": {"Sn": 21.2, "P": 21.3}}, "ground_state": {"method": "r²SCAN", "program": "our DFT code", "energy_above_hull_meV_per_atom": 12, "magnetic_order": "none"}, "run_times": {"this_property": ["Our DFT code, r²SCAN single point with Bader charges (8 atoms, 9×9×9 k-mesh): 12 s on 4 vCPUs (AMD EPYC)."]}}